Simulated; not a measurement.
{"step": "CH3C(CH3)OH* → CH3C(CH2)OH* + H*", "face": "W(110)", "about": "Part of a network of reactions for the thermal atomic layer deposition of W on itself. The slab was cut from the crystal at rev-vdW-DF2's lattice (a = 3.172 Å), and is 6.7 Å thick, with its lowest 50% of atoms held. In rev-vdW-DF2's tests of this slab with Cl, CO and an adatom, a finer k-mesh than the energies' moved an energy of adsorption by up to 0.04 eV (2.1%), a wider cell (where the site was the same) by 0.010 eV (0.5%), and more held layers by 0.02 eV (0.8%), where the percentages are of those energies' mean size.", "method": "Plane-wave PAW DFT in our DFT code. rev-vdW-DF2 made the structures and vibrations, from starts that learned potentials proposed, and r²SCAN+rVV10, optB88-vdW and RPBE are single points on those structures. optB88-vdW is close kin to rev-vdW-DF2, so their agreement shows little, and RPBE has no dispersion, so it binds large fragments too weakly. A star marks what is adsorbed. Each fragment is alone in its cell on a clean face, where a film that grows is crowded and rough. Energies are electronic, with no zero-point energy unless they say so. The slab is W64, with its lowest 32 atoms held, in a cell of 1.14 nm² by 25 Å, with a dipole correction. Its k-mesh is 3×3 for structures and 3×3 for energies, which are extrapolated from a Gaussian smearing of 0.2 eV. Each energy had a search for lower electronic states. rev-vdW-DF2's also tested for a magnet, and the other methods have spin only where it found one. Wavenumbers are with the slab held still, so by the reduced mass the stretch of a bond to one of its atoms is too low, by up to about half where that atom is much the lighter. Reactants and products are each at their lowest found, and apart, from runs that aren't among those timed here. Atoms count as bonded within 1.22 times the sum of their covalent radii plus 0.1 Å, and hollows of different stacking aren't told apart.", "search": "The learned potential PET-MAD began 18 scans and 40 guesses with the bonds half made, and refined the lowest, which it also tried at 24 other places. Another learned potential climbed from 32 copies of the lowest tops. DFT tried 4 of the lowest paths, and a lower one may exist. Moves between sites and conformers are taken to be faster than the step. One calculator jumped between all these structures, which is the likely cause of any warning on its trajectory's energy.", "known_errors": ["Against 15 barriers of small molecules on Ru, Rh, Ir and NiAl, derived from measurements (three are those of functionals that match molecular beams, one of them RPBE), the mean absolute error was 0.41 eV (46% of the mean size) in rev-vdW-DF2, 0.50 (55%) in r²SCAN+rVV10, 0.35 (39%) in optB88-vdW and 0.16 (18%) in RPBE. On average rev-vdW-DF2 put the 7 from the gas 0.56 eV (77%) too low, the 5 splittings on the surface 0.29 eV (31%) too low and the 3 recombinations 0.28 eV (22%) too high. In rev-vdW-DF2, 29 differences between them of over 0.2 eV (0.87 on average) were 58% off, and 86% had the right sign. So rev-vdW-DF2 missed our pass mark (0.2 eV and 25%, with differences under 50% off and 85% right in sign). RPBE met it. Trends between faces are barely tested. No measured case had a halogen, a precursor or a large ligand, or was on Mo or a silicide.", "A random 162 steps were searched again on PET-MAD alone, about three times as hard and from another seed. In rev-vdW-DF2 its top was over 0.1 eV lower (about 14% of a typical barrier) in 24, and that much higher in 11. Only 10 of the lower ones were converged saddles that lead to the products, and those were at most 0.5 eV lower.", "As a test of the program alone, VASP made r²SCAN+rVV10 single points on the same structures for 1099 steps of smaller fragments without spin. Its barriers differed from our DFT code's by a mean 0.004 eV (0.6% of their mean size), and by at most 0.03."], "outcome": "The top is a saddle that was converged on DFT's forces, with a negative curvature along its mode. DFT relaxations from its two sides gave the structures before and after it. Those could stop at 0.05 eV/Å, so either may be a shelf and no true minimum.", "top_above_the_reactants_eV": {"rev-vdW-DF2": 0.44, "r²SCAN+rVV10": 0.36, "optB88-vdW": 0.58, "RPBE": 0.55, "range": "0.22 eV, 46% of their mean size (0.22 eV without RPBE)"}, "reaction_energy_eV": {"rev-vdW-DF2": -0.93, "r²SCAN+rVV10": -1.15, "optB88-vdW": -0.77, "RPBE": -0.82, "range": "0.38 eV, 41% of their mean size (0.38 eV without RPBE)", "signs": "agree"}, "rates": {"about": "By transition-state theory, at kT/h over the highest in free energy of the top and the two sides, with no tunnelling, diffusion or count of equivalent paths. Where two fragments meet, a constant is per site, and is to be multiplied by both coverages. The adsorbate's atoms vibrate harmonically on a rigid slab, with imaginary modes and those under 50 cm⁻¹ raised to that, which understates the entropy of what is loosely bound.", "°C": [200, 300, 400], "forward": {"rev-vdW-DF2_zero_point_change_to_the_top_eV": -0.15, "rev-vdW-DF2_prefactor_over_the_top_at_300_°C_per_s": "6.2e+12", "log10_rate_constant_per_s": {"rev-vdW-DF2": [9.7, 10.3, 10.7], "r²SCAN+rVV10": [10.5, 10.9, 11.3], "optB88-vdW": [8.2, 9.1, 9.7], "RPBE": [8.5, 9.3, 9.8], "range": [2.3, 1.8, 1.6], "range_without_RPBE": [2.3, 1.8, 1.6]}}, "backward": {"rev-vdW-DF2_zero_point_change_to_the_top_eV": 0.01, "rev-vdW-DF2_prefactor_over_the_top_at_300_°C_per_s": "3.0e+13", "log10_rate_constant_per_s": {"rev-vdW-DF2": [-1.3, 1.4, 3.2], "r²SCAN+rVV10": [-2.8, 0.1, 2.1], "optB88-vdW": [-1.0, 1.6, 3.4], "RPBE": [-1.3, 1.3, 3.2], "range": [1.8, 1.5, 1.3], "range_without_RPBE": [1.8, 1.5, 1.3]}}}, "in_rev-vdW-DF2": {"apart": {"CH3C(CH3)OH*": "C to 1 W; O to 1 W", "CH3C(CH2)OH*": "C to 3 W; H to 1 W; C to 1 W; O to 1 W", "H*": "H to 3 W"}, "along_the_path": {"before": {"eV_against_the_top_on_the_structures_mesh": -0.44, "parting_C6–H9_Å": 1.1, "bonded": "C to 1 W; O to 1 W"}, "top": {"eV_against_the_top_on_the_structures_mesh": 0.0, "parting_C6–H9_Å": 1.5, "bonded": "C to 1 W (×2); H to 1 W; O to 1 W"}, "after": {"eV_against_the_top_on_the_structures_mesh": -0.44, "parting_C6–H9_Å": 2.32, "bonded": "C to 1 W (×2); H to 1 W; C to 2 W; H to 3 W; O to 1 W"}}, "at_the_top": {"bonds_to_the_slab_Å": {"C5–W(s)": [2.32], "C6–W(s)": [2.4], "H9–W(s)": [1.85], "O10–W(s)": [2.24]}, "own_bonds_Å": {"C1–C5": 1.51, "C5–C6": 1.46, "C5–O10": 1.47}, "bader_charge_e": -0.56, "bader_charges_e": {"C1": -0.0, "C5": 0.13, "C6": -0.13, "O10": -1.07}, "work_function_eV": {"clean": 5.02, "with_it": 4.04}, "d_band_centre_of_the_bonded_atoms_when_clean_eV": 0.0, "largest_move_of_a_slab_atom_Å": 0.13, "wavenumbers_cm-1": "909i 84 106 137 190 266 285 344 359 415 424 463 554 723 824 928 972 1010 1048 1088 1148 1281 1340 1364 1397 1475 1656 2644 2923 2980 3039 3057 3523", "structure_Å": "C1 0.00 0.00 2.79; H2 -0.53 0.81 2.21; H3 1.04 0.31 2.97; H4 -0.55 -0.01 3.75; C5 -0.06 -1.37 2.15; C6 0.97 -2.33 2.51; H7 1.80 -1.92 3.10; H8 0.65 -3.31 2.87; H9 1.89 -2.83 1.44; O10 -1.44 -1.86 2.25; H11 -1.46 -2.76 2.65; W(s) 0.88 -2.01 0.13; W(s) -1.90 -2.03 0.07"}}, "run_times": ["a search for a fragment's poses with the learned potential PET-MAD (75 atoms): 358 s on 16 vCPUs (AMD EPYC).", "a search for a step's saddles with the learned potential PET-MAD (75 atoms): 904 s on 16 vCPUs (AMD EPYC).", "rev-vdW-DF2 search for a saddle and its ends in our DFT code, with the learned potential PET-MAD choosing the steps, 2 runs (75 atoms): 887 to 3,325 s each on 16 vCPUs (AMD EPYC, Intel Xeon).", "rev-vdW-DF2 relaxation of a slab in our DFT code (64 atoms): 78 s on 16 vCPUs (Intel Xeon).", "rev-vdW-DF2 single point on a slab in our DFT code, with a search for lower electronic states, 3 runs (64 to 75 atoms): 122 to 500 s each on 16 vCPUs (AMD EPYC, Intel Xeon).", "r²SCAN+rVV10 single point on a slab in our DFT code, with a search for lower electronic states, 2 runs (64 to 75 atoms): 151 to 185 s each on 16 vCPUs (AMD EPYC).", "optB88-vdW single point on a slab in our DFT code, with a search for lower electronic states, 2 runs (64 to 75 atoms): 45 to 66 s each on 16 vCPUs (AMD EPYC).", "RPBE single point on a slab in our DFT code, with a search for lower electronic states, 2 runs (64 to 75 atoms): 29 to 48 s each on 16 vCPUs (AMD EPYC).", "searches for saddles and their ends with a learned potential, and not DFT (75 atoms): 15 s on one shared H100.", "rev-vdW-DF2 force constants of an adsorbate by finite differences in our DFT code, 2 runs (75 atoms): 851 to 2,394 s each on 16 vCPUs (AMD EPYC, Intel Xeon)."]}